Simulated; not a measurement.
{"material": "amorphous SiO₂/largely crystalline HfO₂ with an oxide layer of 75% Zr and 25% Pm", "family": "dipole layers between amorphous silica and largely crystalline hafnia", "design": {"dopant": "Zr", "codopant": "Pm", "share": 25}, "added_cations_1e14_per_cm2": {"Pm": 1.81, "Zr": 5.44}, "method": "Learned potentials made this structure. NEP89 quenched the two films, and PET-MAD relaxed them, and then, with every mass set to 25 u, melted the middle of the stack at 5000 K, held it at 3200 K for 4.5 ps, cooled it to 1400 K in 9 ps and then to 100 K, and relaxed it. r²SCAN in our DFT code at 500 eV (PAW, Γ point, dipole correction) then relaxed it for up to 12 steps, towards 0.12 eV/Å. Atoms tagged 0 stayed where the potentials put them, and those tagged 2 moved as one body. The undoped stacks' and crystalline oxides' values were calculated beforehand in our DFT code, with the same PAW files. A threshold shift is the vacuum step of a blank, which is the same stack with a layer of HfO₂, less this stack's. The learned potential is poor for open 4f shells, so it melted La in place of Pm, and only the DFT relaxation tells the two apart. There Pm is trivalent, with its 4f electrons held in the core, so their levels are left out of the gap.", "check_against_measurements": "This method missed its check: for six elements, differences between mean shifts were 0.32 V off, where 0.25 was allowed and predicting no change gives 0.44. That supports a large change's direction, and not its size. The other quantities are unchecked. No measured shift was compared for Pm. No measured shift was compared for Zr.", "limits": "There is no silicon channel, gate metal or fixed charge, and the layer was put at the interface by hand. The potentials have no explicit long-range electrostatics. PET-MAD's energies favour large dipoles more than r²SCAN's do, so it probably exaggerates differences between layers. The slab's free faces can set its gap. The melt's height is fixed by an assumed volume for each oxide, which the added thickness mostly repeats.", "note": "This is one small glass. Its step scatters from glass to glass by 0.6 to 1.2 V, depending on the layer, so only the mean of many is a prediction. A state's shares are as our DFT code divides it among the atoms, and another division would give other shares.", "caution": "Some of these results are doubtful; see the notes after them.", "zero_of_the_shifts": "The blank only adds HfO₂ to HfO₂, which should shift nothing, yet its vacuum step lies 0.26 ± 0.05 V from that of the stack with no layer, for an unknown cause. So the zero of these shifts is unsure by about that much, and those from the blank were mostly more negative than the measured ones. This layer's mean shift is negative from the blank and positive from the stack with no layer, so the calculation doesn't show which way it moves a threshold.", "threshold_shift_of_all_cells_V": {"mean": -0.224, "standard_error": 0.069, "cells": 126, "mean_from_the_stack_with_no_layer": 0.037}, "r2SCAN": {"vacuum_step_hafnia_less_silica_eV": -1.022, "slab_gap_eV": 4.253, "highest_filled_state_shares": {"O": 0.95, "Si": 0.0, "Hf": 0.04, "Pm": 0.0, "Zr": 0.0}, "lowest_empty_state_shares": {"O": 0.39, "Si": 0.01, "Hf": 0.18, "Pm": 0.01, "Zr": 0.41}, "threshold_shift_V": 0.226, "largest_force_left_eV_per_angstrom": 0.118, "dopants": {"Pm": {"effective_coordination_number": 5.46, "oxygen_bond_angstrom": 2.387, "share_of_its_oxygens_on_Si": 0.33, "share_of_its_oxygens_on_Hf": 0.44}, "Zr": {"effective_coordination_number": 5.34, "oxygen_bond_angstrom": 2.09, "share_of_its_oxygens_on_Si": 0.42, "share_of_its_oxygens_on_Hf": 0.54}}, "Si_O_Si_bridges": 43, "oxygens_on_one_Si": 11, "O_O_bonds": 0}, "structure_from_the_learned_potentials": {"cell_angstrom": [10.5, 10.5, 29.0], "elements": "O Si O O Si O O O Si O O O Si Si O O Si O O Si Si Si O O O O O O O Si Si O O Si O Si Si O Si O O O O O O O Si O O Si O Si O Si O Si O O O Si O O O Si O O Si Si O O O O O O Hf O O Hf O Hf O Hf O O Hf O O O O O O Hf O O Hf Hf O O Hf O Hf O O O O O O Hf Hf Hf O Hf O Hf Hf O Hf O O O O Hf O O O Hf Hf O O Hf O O O Hf O O Hf O O O Hf O O O O Pm O O O Zr O O Pm O O Zr Zr O O O O Zr O O Zr Zr O", "tags": "11101001111001111000000001101101110011010000100011111010011010010000101122212222121121212211212111112211211111222112112211221221122212111222122111111111111111111111111", "positions_angstrom": [[7.901, 8.249, 12.699], [8.329, 9.697, 12.005], [5.902, 6.103, 9.087], [5.727, 4.44, 7.281], [4.327, 7.867, 11.645], [9.86, 3.636, 5.882], [4.069, 10.345, 7.62], [7.61, 7.461, 10.276], [9.415, 0.192, 14.748], [7.101, 4.066, 9.773], [7.735, 5.699, 12.555], [3.89, 1.062, 5.278], [5.192, 7.603, 6.066], [6.191, 1.176, 11.008], [0.613, 5.584, 10.222], [3.145, 5.893, 9.193], [1.588, 6.388, 9.242], [2.062, 2.992, 5.63], [9.553, 6.292, 6.04], [6.739, 4.906, 8.439], [4.602, 10.347, 6.075], [10.162, 10.208, 6.508], [0.714, 2.523, 7.818], [4.682, 3.587, 5.194], [3.867, 2.398, 7.536], [9.307, 9.182, 15.502], [9.63, 1.522, 15.788], [0.279, 1.008, 5.71], [8.909, 2.31, 9.03], [8.419, 8.557, 9.361], [3.622, 2.554, 5.917], [1.402, 7.91, 9.791], [5.131, 1.544, 12.148], [7.233, 7.008, 11.79], [6.201, 0.14, 6.243], [4.479, 6.776, 8.909], [1.506, 8.149, 11.386], [0.55, 1.28, 10.223], [4.22, 1.172, 8.562], [3.105, 1.294, 9.738], [7.399, 4.626, 5.306], [4.439, 8.884, 5.368], [8.222, 4.952, 7.753], [5.248, 6.187, 5.271], [5.624, 1.18, 9.459], [1.017, 6.368, 7.747], [5.783, 4.693, 5.689], [9.318, 7.638, 8.375], [9.557, 3.756, 11.119], [0.566, 4.363, 11.275], [4.389, 8.97, 12.838], [1.981, 1.832, 10.779], [9.161, 0.064, 13.075], [8.778, 4.847, 6.206], [5.588, 6.846, 11.943], [7.301, 9.563, 6.745], [8.658, 9.953, 5.966], [1.775, 3.444, 10.704], [2.827, 7.156, 11.854], [10.303, 7.266, 7.131], [6.823, 10.26, 11.617], [10.142, 0.188, 8.062], [4.367, 7.405, 7.436], [8.322, 3.127, 10.296], [7.586, 9.566, 8.348], [0.325, 8.695, 6.477], [10.347, 1.604, 8.829], [0.586, 2.57, 6.202], [7.496, 2.125, 11.247], [6.732, 8.081, 6.343], [9.085, 9.466, 10.566], [4.434, 8.027, 10.019], [8.783, 9.392, 21.792], [5.284, 6.669, 21.991], [1.785, 8.143, 23.377], [5.854, 4.827, 17.798], [3.526, 1.747, 23.801], [0.031, 0.307, 22.271], [5.277, 4.14, 21.794], [0.031, 5.556, 22.278], [10.401, 2.812, 19.776], [5.286, 8.142, 23.382], [3.418, 5.168, 20.048], [3.562, 5.974, 14.137], [7.032, 0.305, 22.278], [1.465, 7.67, 17.788], [7.03, 1.745, 23.806], [5.551, 9.731, 18.123], [0.034, 9.438, 23.744], [1.782, 6.668, 21.989], [3.753, 0.685, 14.584], [5.499, 1.246, 19.065], [1.781, 1.419, 21.985], [6.902, 0.111, 20.198], [8.778, 2.892, 23.382], [1.406, 9.227, 19.37], [2.379, 8.45, 14.637], [0.854, 4.831, 12.796], [4.506, 7.733, 14.87], [5.127, 6.852, 19.134], [1.778, 2.891, 23.378], [7.037, 9.438, 23.754], [6.008, 2.505, 14.686], [0.66, 10.447, 14.623], [3.534, 6.999, 23.801], [3.948, 0.093, 20.058], [1.619, 2.298, 18.056], [5.298, 4.307, 19.638], [8.612, 3.83, 19.614], [3.248, 6.596, 18.337], [0.03, 1.744, 23.802], [3.532, 5.556, 22.276], [8.783, 6.669, 21.99], [7.045, 9.801, 16.693], [1.892, 3.582, 19.529], [8.781, 1.422, 21.989], [0.055, 6.28, 18.526], [10.213, 8.062, 19.508], [3.536, 9.441, 23.752], [0.035, 6.996, 23.805], [8.794, 5.476, 18.124], [8.607, 9.447, 19.717], [5.289, 9.39, 21.796], [5.282, 1.418, 21.992], [0.014, 5.311, 20.179], [8.785, 8.142, 23.379], [7.031, 5.554, 22.279], [7.643, 0.527, 15.014], [0.374, 6.808, 15.372], [3.531, 0.305, 22.275], [7.022, 4.187, 23.756], [1.788, 9.39, 21.791], [10.492, 0.121, 20.031], [5.278, 2.893, 23.38], [7.134, 5.318, 20.152], [6.754, 2.795, 19.714], [5.145, 8.8, 19.822], [8.772, 4.142, 21.798], [7.036, 6.995, 23.806], [1.778, 4.14, 21.795], [6.946, 6.46, 18.266], [0.024, 4.187, 23.752], [3.527, 4.19, 23.752], [7.218, 8.037, 19.64], [1.712, 5.115, 18.158], [8.446, 6.658, 14.796], [6.123, 6.601, 14.717], [4.048, 2.743, 19.303], [0.468, 7.601, 12.49], [1.648, 6.411, 13.734], [2.185, 1.565, 12.338], [8.653, 10.355, 17.968], [5.808, 4.604, 13.71], [6.382, 1.396, 17.228], [7.818, 4.371, 15.214], [2.33, 10.445, 13.442], [7.712, 2.529, 16.018], [8.752, 2.802, 17.844], [7.47, 7.772, 16.866], [3.126, 8.15, 19.645], [4.006, 7.259, 16.692], [5.569, 0.682, 13.99], [1.022, 10.128, 17.6], [5.698, 9.391, 15.216], [10.355, 1.454, 18.061], [0.853, 8.768, 15.949], [1.95, 9.636, 11.632]]}, "structure_after_r2SCAN": {"cell_angstrom": [10.5, 10.5, 29.0], "elements": "O Si O O Si O O O Si O O O Si Si O O Si O O Si Si Si O O O O O O O Si Si O O Si O Si Si O Si O O O O O O O Si O O Si O Si O Si O Si O O O Si O O O Si O O Si Si O O O O O O Hf O O Hf O Hf O Hf O O Hf O O O O O O Hf O O Hf Hf O O Hf O Hf O O O O O O Hf Hf Hf O Hf O Hf Hf O Hf O O O O Hf O O O Hf Hf O O Hf O O O Hf O O Hf O O O Hf O O O O Pm O O O Zr O O Pm O O Zr Zr O O O O Zr O O Zr Zr O", "tags": "11101001111001111000000001101101110011010000100011111010011010010000101122212222121121212211212111112211211111222112112211221221122212111222122111111111111111111111111", "positions_angstrom": [[7.984, 8.259, 12.632], [8.431, 9.689, 11.896], [5.885, 6.08, 9.108], [5.727, 4.44, 7.281], [4.319, 7.929, 11.577], [9.86, 3.636, 5.882], [4.069, 10.345, 7.62], [7.554, 7.509, 10.214], [9.595, 0.197, 14.503], [7.119, 4.073, 9.77], [7.741, 5.714, 12.406], [3.89, 1.062, 5.278], [5.192, 7.603, 6.066], [6.218, 1.139, 10.96], [0.601, 5.548, 10.197], [3.146, 5.897, 9.204], [1.582, 6.374, 9.242], [2.062, 2.992, 5.63], [9.553, 6.292, 6.04], [6.739, 4.906, 8.439], [4.602, 10.347, 6.075], [10.162, 10.208, 6.508], [0.714, 2.523, 7.818], [4.682, 3.587, 5.194], [3.867, 2.398, 7.536], [9.4, 9.192, 15.248], [9.833, 1.525, 15.508], [0.279, 1.008, 5.71], [8.9, 2.287, 9.048], [8.428, 8.562, 9.327], [3.622, 2.554, 5.917], [1.378, 7.884, 9.796], [5.126, 1.394, 12.098], [7.232, 7.065, 11.731], [6.201, 0.14, 6.243], [4.479, 6.776, 8.909], [1.478, 8.134, 11.388], [0.554, 1.276, 10.221], [4.22, 1.172, 8.562], [3.114, 1.266, 9.734], [7.399, 4.626, 5.306], [4.439, 8.884, 5.368], [8.222, 4.952, 7.753], [5.248, 6.187, 5.271], [5.643, 1.194, 9.42], [1.017, 6.368, 7.747], [5.783, 4.693, 5.689], [9.318, 7.638, 8.375], [9.57, 3.725, 11.138], [0.584, 4.334, 11.255], [4.365, 9.081, 12.71], [1.992, 1.819, 10.765], [9.347, 0.082, 12.851], [8.778, 4.847, 6.206], [5.596, 6.963, 11.964], [7.301, 9.563, 6.745], [8.658, 9.953, 5.966], [1.788, 3.428, 10.662], [2.852, 7.177, 11.822], [10.303, 7.266, 7.131], [6.939, 10.235, 11.467], [10.142, 0.188, 8.062], [4.367, 7.405, 7.436], [8.324, 3.123, 10.309], [7.586, 9.566, 8.348], [0.325, 8.695, 6.477], [10.347, 1.604, 8.829], [0.586, 2.57, 6.202], [7.459, 2.159, 11.268], [6.732, 8.081, 6.343], [9.202, 9.406, 10.488], [4.444, 8.059, 9.966], [8.977, 9.249, 21.441], [5.477, 6.526, 21.64], [1.978, 8.0, 23.026], [6.031, 4.702, 17.434], [3.719, 1.605, 23.45], [0.224, 0.164, 21.92], [5.47, 3.997, 21.443], [0.224, 5.413, 21.927], [10.627, 2.686, 19.45], [5.48, 8.0, 23.03], [3.618, 5.031, 19.712], [3.739, 5.908, 13.986], [7.225, 0.162, 21.927], [1.712, 7.595, 17.518], [7.223, 1.602, 23.455], [5.809, 9.604, 17.787], [0.227, 9.296, 23.393], [1.975, 6.526, 21.638], [3.878, 0.631, 14.625], [5.706, 1.117, 18.714], [1.974, 1.276, 21.634], [7.098, -0.036, 19.857], [8.971, 2.749, 23.031], [1.642, 9.106, 19.096], [2.503, 8.348, 14.523], [0.916, 4.791, 12.768], [4.698, 7.704, 14.685], [5.346, 6.703, 18.828], [1.972, 2.748, 23.027], [7.23, 9.296, 23.403], [6.141, 2.579, 14.524], [0.821, 10.374, 14.438], [3.727, 6.856, 23.45], [4.137, -0.053, 19.699], [1.814, 2.227, 17.668], [5.504, 4.17, 19.282], [8.835, 3.747, 19.29], [3.451, 6.484, 18.066], [0.224, 1.601, 23.451], [3.725, 5.413, 21.925], [8.976, 6.526, 21.639], [7.337, 9.711, 16.375], [2.106, 3.467, 19.16], [8.974, 1.279, 21.638], [0.249, 6.178, 18.131], [10.416, 7.94, 19.156], [3.729, 9.298, 23.401], [0.228, 6.854, 23.454], [8.98, 5.36, 17.778], [8.824, 9.303, 19.386], [5.482, 9.247, 21.445], [5.475, 1.275, 21.641], [0.173, 5.201, 19.799], [8.978, 8.0, 23.028], [7.224, 5.412, 21.928], [7.819, 0.56, 14.745], [0.437, 6.717, 15.307], [3.724, 0.162, 21.924], [7.215, 4.044, 23.404], [1.981, 9.247, 21.44], [10.7, -0.014, 19.732], [5.471, 2.75, 23.029], [7.332, 5.191, 19.797], [6.948, 2.669, 19.373], [5.372, 8.669, 19.475], [8.966, 3.999, 21.446], [7.229, 6.852, 23.455], [1.972, 3.997, 21.444], [7.147, 6.342, 17.911], [0.217, 4.044, 23.4], [3.72, 4.047, 23.401], [7.441, 7.897, 19.29], [1.912, 5.016, 17.814], [8.623, 6.614, 14.542], [6.301, 6.564, 14.655], [4.24, 2.614, 18.944], [0.495, 7.519, 12.505], [1.79, 6.336, 13.69], [2.259, 1.579, 12.318], [8.886, 10.291, 17.682], [5.954, 4.651, 13.65], [6.577, 1.292, 16.888], [8.034, 4.384, 14.948], [2.528, 10.431, 13.347], [7.916, 2.536, 15.752], [8.938, 2.712, 17.556], [7.779, 7.678, 16.564], [3.348, 8.0, 19.39], [4.245, 7.277, 16.495], [5.667, 0.727, 13.967], [1.232, 10.05, 17.344], [5.933, 9.33, 14.938], [10.56, 1.369, 17.772], [0.953, 8.726, 15.767], [1.898, 9.629, 11.596]]}, "notes_on_the_results": {"known_limit": "Where our DFT code holds a lanthanide's 4f shell in the core, it uses pslibrary's PAW files with an added f projector. That projector was set by agreement with VASP, so a repeat in VASP isn't wholly independent. "}, "run_times": ["melt and quench of 2 cells with the learned potential PET-MAD, 64 runs (167 atoms): 2,367 to 5,759 s each on 4 vCPUs (AMD EPYC, Intel Xeon).", "r²SCAN relaxation in our DFT code, 127 runs (167 atoms): 127 to 958 s each on 16 vCPUs (AMD EPYC, Intel Xeon).", "HSE06 single point in our DFT code, 4 runs (167 atoms): 510 to 1,216 s each on 16 vCPUs (AMD EPYC, Intel Xeon)."]}